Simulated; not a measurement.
{"formula": "SrHfCu4Al2", "space_group": "P-6m2", "property": "orbital make-up of the electronic states", "method": {"name": "r²SCAN, with Löwdin's projections of the states", "program": "our DFT code", "known_error": "In our tests on 61 crystals, our DFT code and VASP agreed within 0.05 eV on a centre and 1 point on a share nine times in ten, but another choice of orbitals often changes a share by 10 to 60% of itself, and typically moves a centre by 0.1 eV, or by 0.3 for an early metal's d and 0.7 for a metal's p."}, "notes": ["Our DFT code projects the states on free atoms' orbitals, made orthogonal by Löwdin's method, and our own script averages over energy, so counts and shares are approximate.", "A shell's centre is the mean energy of the middle 80% of its filled states, over all its element's atoms, and its marks are the means around their 10% and 90% points. Its count includes its share of the bonds, so a formally empty shell has one too.", "Energies are from the Fermi level, and states are counted down to −12 eV, or −17 for Hf 5d and Al 3p. A shell may have gaps between its marks, so its centre is a mean and needn't be a level. Weight in a distant band can pull a mark far out, and the centre too.", "Densities of states are of both spins, and are converged to about 5%, except beside narrow peaks and in dips. Those at the Fermi level are averaged over about 0.1 eV, so beside a steep edge they take in its tail.", "The rest of the states lies in shells that aren't named, such as most elements' outer s, or in no orbital, as between the atoms. Most metals' empty p shells aren't projected on, so their neighbours' counts and shares take in part of that weight.", "The empty d shell of Sr is projected on for the shares, and not for the counts.", "The d shell of Sr is wide enough to take in part of the neighbours' states, so its weight at the Fermi level can be too high.", "These states are calculated without spin–orbit coupling, which would split Hf 5d."], "caution": "The crystal's structure or ground state is in some doubt; see the notes after the results.", "structure": {"cell": {"a": 4.258, "c": 9.015}, "sites": [["Sr", "1a", 0, 0, 0], ["Hf", "1d", "1/3", "2/3", 0.5], ["Cu", "2g", 0, 0, 0.352], ["Cu", "2h", "1/3", "2/3", 0.2171], ["Al", "2i", "2/3", "1/3", 0.3066]], "relaxed_in": "r²SCAN", "starting_structure": "a calculated one from the Open Quantum Materials Database"}, "values": {"filled_shells": {"Hf 5d": {"electrons_per_atom": 3.4, "centre_eV": -2.67, "lower_mark_eV": -5.8, "upper_mark_eV": -0.3}, "Cu 3d": {"electrons_per_atom": 9.7, "centre_eV": -3.46, "lower_mark_eV": -4.4, "upper_mark_eV": -2.6}, "Al 3p": {"electrons_per_atom": 2.8, "centre_eV": -2.89, "lower_mark_eV": -6.0, "upper_mark_eV": -0.5}}, "states_at_the_fermi_level_per_eV_per_atom": 0.37, "mean_states_per_eV_per_atom_in_ranges_from_the_fermi_level": {"−1.5 to 0 eV": 0.49, "−0.3 to 0 eV": 0.45, "0 to 0.3 eV": 0.31, "0 to 1.5 eV": 0.36}, "shares_at_the_fermi_level_percent": {"Hf 5d": 26, "Al 3p": 24, "Sr 4d": 18, "Cu 3d": 10, "the rest": 22}, "states_at_the_fermi_level_per_eV_per_atom_of_its_element": {"Sr 4d": 0.52, "Hf 5d": 0.78, "Cu 3d": 0.077, "Al 3p": 0.36}}, "ground_state": {"method": "r²SCAN", "program": "our DFT code", "energy_above_hull_meV_per_atom": 79, "magnetic_order": "ferromagnetic", "kind_of_order_is_decided_in_this_method": false}, "notes_on_the_results": {"notes": ["Within 1.5 eV of the Fermi level the density of states, per eV and atom and averaged over about 0.1 eV, is highest (0.70) at +0.70 eV. It stays above half of that from +0.53 to +0.93 eV. Within 1.5 eV of the Fermi level it is lowest (0.18) at +1.15 eV.", "The remaining notes are on the crystal's structure and ground state.", "The magnetic order is undecided, since no order with opposed spins was tried. DFT often gives a metal weak moments that the real one lacks, so this one's may not be real."]}, "run_times": {"this_property": ["Our DFT code, r²SCAN single point with density of states, 4 runs (8 atoms, 2,592-point k-mesh for the density of states, spin-polarised): from 53 s (400 k-points) to 1.8 min (1,350 k-points) on 16 vCPUs (AMD EPYC), summing to 5.2 min.", "Of these, the runs added for the analysis of the shells (methods run: r²SCAN) used 42 vCPU-minutes.", "Of these, the runs added for the analysis of the Fermi level (methods run: r²SCAN) used 41 vCPU-minutes.", "A calculation may also rest on runs that weren't added for it."]}}